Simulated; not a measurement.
{"formula": "NbSe2", "space_group": "R3m", "property": "barrier to an atom's migration", "of": {"atom": "Se", "mechanism": "vacancy", "path": "the easiest that leads in all three directions"}, "method": {"name": "r²SCAN+rVV10 in a supercell, on paths from nudged elastic bands in the learned potential PET-OMat", "program": "The DFT code, with UPET 0.3.1 and ASE 3.30 for the paths", "known_error": ""}, "notes": ["Those differ slightly, which adds to the error of any difference between the runs, and can by itself fail a check.", "The barrier is the least energy, above the lowest form of one isolated vacancy, at which the hops that were found join into one network in three directions. The energy to make the vacancy, its binding to other defects, and zero-point motion are left out.", "The supercell has 48 atoms and repeats every 10.3 Å, with the crystal's lattice held. The vacancy is neutral, since the crystal is a metal.", "The potential's own figures and the size corrections come from structures that the learned potential PET-OMat relaxed and DFT didn't. The potential was trained on PBE.", "Each energy has its own size correction, for the strain between the defect and its periodic copies, which the potential finds in a cell of 192 atoms.", "An element's sites are numbered in the order in which the structure lists them.", "The search follows a limited number of forms and hops, and can miss a lower path.", "Fixed settings of the search for hops, unless a run says otherwise: BFGS relaxes the defect's forms to 0.015 eV/Å or for 150 steps, whichever comes first. Each hop is first relaxed halfway along, in up to 5 of the roomiest ways past the atoms in between. Only hops that may bear on a barrier, and a few more, get a band, by one of those ways. Another way gets one only if its middle lies below that band's top, so a lower way can be missed. A band starts with 5 to 9 images between its ends, and has springs of 1 eV/Å² and the improved tangent. FIRE moves it to 0.3 eV/Å or for 25 steps, and then, with its top image climbing and looser limits for the others, to 0.04 eV/Å or for 80 steps. A band that passes a resting place is split there. A top image that hasn't settled is then moved on its own, by BFGS. A hop is given up if its ends relax to other places, if over 0.12 eV/Å is left on its top image, or if an atom jumps over 2.2 Å between images. In a larger cell BFGS relaxes each form and saddle to 0.01 eV/Å or for 110 steps, with a saddle kept from moving along its unstable mode, or along its band if none is found. It counts as lost there if its fastest atom's distance to one of its 4 nearest neighbours changes by over 0.3 Å. Any band still running 120 minutes into the search is stopped, and so is any relaxation at 180 minutes.", "Fixed settings of the denser bands in PET-OMat: up to 12 hops that still have no saddle, and may decide the easiest path or the barrier that was asked for, get such bands from two starts, and keep the lower. Those have 7 to 35 images between their ends, whatever number the run has set, and springs of 5 eV/Å². FIRE moves them whole for up to 250 steps, and only then do their top images climb, by BFGS. They are given up 220 minutes into the search, and in this potential the search's other two limits on time are 180 minutes longer than usual.", "Fixed settings of DFT's correction of a hop: it takes up to 10 quasi-Newton steps, which start from the potential's force constants and move no atom over 0.2 Å. They end once the next is predicted to change the energy by under 0.02 eV, or 0.06 after the last that is allowed, and that change is added. A saddle whose first forces reach 0.15 eV/Å (rms) is also tested by a step off it, if any step is left.", "The remaining notes are on the crystal's structure and ground state.", "r²SCAN+rVV10 can give a metal moments that are too large, or that the real one lacks, and can choose the wrong order."], "caution": "Some of these results are doubtful; see the notes after them.", "values": {"barrier_in_all_three_directions_eV": 3.27, "hops_calculated_in_DFT": [{"between": "Se2 and Se1", "length_Å": 3.71, "direction": "along ⟨−2 2 1⟩", "saddle_above_the_lowest_form_eV": 3.27}], "energy_above_the_lowest_form_eV": {"Se2": 0.0, "Se1": 0.02}, "neighbours_of_the_moving_atom": {"at_the_limiting_saddle": "1 Nb at 2.83 Å and 4 Se at 3.07 to 3.32 Å", "nearest_other_atom_there": "Nb at 3.54 Å", "nearest_Nb_there_had_they_not_moved": "3.33 Å", "nearest_Nb_when_it_is_on_its_lattice_site": "3 at 2.61 Å"}, "size_correction_in_the_barrier_eV": -0.07, "by_the_learned_potential_alone": {"barrier_in_all_three_directions_eV": 2.89, "energies_along_the_limiting_hop_without_size_correction_eV": [0.0, 0.24, 1.15, 2.34, 2.96, 2.57, 1.65, 0.4, 0.01], "limiting_hop_bows_by_Å": 0.1}}, "structure": {"cell": {"a": 3.473, "c": 19.38}, "sites": [["Nb", "3a", 0, 0, 0], ["Se", "3a", 0, 0, 0.2474], ["Se", "3a", 0, 0, 0.4196]], "relaxed_in": "r²SCAN+rVV10", "starting_structure": "a measured one from the Crystallography Open Database"}, "ground_state": {"method": "r²SCAN+rVV10", "program": "dft", "energy_above_hull_meV_per_atom": 0, "magnetic_order": "ferromagnetic", "kind_of_order_is_decided_in_this_method": false}, "notes_on_the_results": {"notes": ["As the potential relaxes it, without DFT, the vacancy is lowest at Se2. It is 0.01 eV higher at Se1.", "The path also needs 1 other kind of hop, with a lower saddle, which this calculation left to the potential.", "The supercell's net moment is 6.0 μB with the vacancy at rest, and 5.3 at the saddle. Each was started from one pattern of spins, and other states of the spins or orbitals, which weren't searched, could shift the barrier.", "On the potential's vacancy and saddle, r²SCAN+rVV10 found forces of 0.19 eV/Å (rms). Relaxing them in r²SCAN+rVV10 moved atoms by up to 0.16 Å. That took 2 steps for the vacancy and 2 steps for the saddle.", "Of 6 candidate hops, the potential has a finished band for each. With no correction for the cell's size, it has the limiting hop's top at 2.96 eV. The lowest hops that this calculation left to the potential are one from Se2 to Se1, of 3.34 Å along c, with its top at 0.32 eV; one from Se2 to Se2, of 3.47 Å along a, at 0.84 eV; one from Se1 to Se1, of 3.47 Å along a, at 0.96 eV.", "The easiest path, which crosses the crystal in the ab plane, takes 1.05 eV, by a calculation that rests partly on structures which only the potential relaxed.", "To the potential this lattice is squeezed, with a mean pressure of 0.9 GPa, which can shift its own values. PET-OMat takes no spins as input, and learned mostly from parallel ones.", "In the supercell the potential has 0.84 eV for the saddle that limits its own easiest path, and on the same structures, with no atom moved, a second potential, MACE-MPA-0, has 0.84 eV.", "The remaining notes are on the crystal's structure and ground state.", "The magnetic order is undecided, since the lowest states are too close to rank with confidence.", "The gap depends on the order: in r²SCAN+rVV10 and on the same k-points, another state, with opposed spins and no net moment, has a gap of 0.26 eV."]}, "run_times": {"this_property": ["The learned potential PET-OMat, relaxations and nudged elastic bands for a vacancy's hops, then single points of the smaller cell in MACE-MPA-0 (47 atoms, at least 6 paths, minima and saddles relaxed again with 191 atoms): 3.1 min on 16 vCPUs (AMD EPYC).", "The learned potential PET-OMat, finite-difference Hessian to precondition DFT's steps, 3 runs (47 atoms): 22 to 27 s each on 4 vCPUs (AMD EPYC), summing to 73 s.", "r²SCAN+rVV10 single point, 4 runs (47 atoms, 54 k-points, spin-polarised): 9.0 to 11 min each on 16 vCPUs, summing to 41 min.", "r²SCAN+rVV10 single point, 2 runs (47 atoms, 54 k-points, spin-polarised): 23 to 34 min each on 32 vCPUs (Intel Xeon).", "r²SCAN+rVV10 single point, with its SCF unconverged, 2 runs (47 atoms, 54 k-points, spin-polarised): 28 to 31 min each on 16 vCPUs (AMD EPYC).", "r²SCAN+rVV10 single point, 2 runs (47 atoms, 54 k-points, spin-polarised): 3.1 to 4.0 min each on 16 vCPUs (AMD EPYC).", "r²SCAN+rVV10 single point, 7 runs (47 atoms, 54 k-points, spin-polarised): 2.4 to 4.0 min each on 16 vCPUs (AMD EPYC), summing to 23 min.", "Together these used 66 vCPU-hours."]}}